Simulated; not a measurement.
{"film": "amorphous In–Zn oxide (In:Zn = 5:1)", "defect": "one N in place of an O", "series": "N atoms in place of O in amorphous In–Zn oxide (In:Zn = 5:1), from site to site", "method": "Plane-wave PAW DFT in our DFT code, at the one k-point (¼, ¼, ¼) and at the film's own fixed lattice. r²SCAN found the structures, with the middle of a smooth cutoff at 330 eV in the searches and then at 540 eV. HSE06, DD-PBE0 and HISS are single points at those structures, at 510 eV. DD-PBE0 has 1/ε∞ = 0.244 of exact exchange, by the film's calculated ε∞, and HISS is a double range-separated hybrid. An even number of electrons was relaxed without spin, and then tested for a lower magnetic state in r²SCAN, but not in the hybrids. \"HSE06, relaxed\" is no single point, but has each structure converged again in HSE06. At each charge DFT relaxed starting structures about the site. Where a first round of those gave a form of the wanted sort, with an even number of electrons, a learned potential proposed more. The lowest form of that sort was taken, which needn't be the lowest in the cell. Where hops were searched, it then settled, step by step, into any lower minimum that it reaches with its charge kept, either over less than 0.2 eV or, if that minimum is no hop away, by a way no higher than its lowest hop. The film wasn't annealed about it. At −1 it's the ion N³⁻ at the chosen O's site, or within 2.5 Å of it. At 0 that N has one hole, and at +1 it's bonded to a neighbouring O, wherever the two then lie. A lone N with two holes, or one that is bonded to several O, wasn't searched. A single hole counts as trapped if two atoms have at least 0.45 of its spin in r²SCAN, by Hirshfeld's moments. r²SCAN tends to spread a hole, and to distort the film too little about it. It may find none where a hybrid would, and the hybrids' single points may bind one too weakly. That, or a missed form, would make the correlation energy U too low. A formation energy has the Fermi level at the same method's conduction edge, counts N from ½N₂ and O from ½O₂ at rest, and has Kumagai and Oba's correction for a charge's images. A level (q/q′) is the Fermi level at which those charges' lowest forms tie. Unless they say otherwise, levels are counted from the same method's conduction edge in the perfect cell, with its atoms at rest, so a positive one is in the band. The valence edge is that cell's highest filled level, and a level under it means that the holes would rather be in the band. Two charges' forms may lie at different places, and what is calculated from both then includes the energy of that move. The edges are from a 2×2×2 mesh through Γ. Electrons that spread over more than a quarter of the atoms are the band's, and give no value. Atoms' charges and spins, lengths and harmonic wavenumbers are r²SCAN's, the last with all but the defect's own atoms held. A free energy adds the ideal gases, those atoms' modes and an O₂'s spin states, less the chosen O's three modes for each O of the film that those atoms include or replace, and no other change in the film's vibrations or edges. To see whether the glass itself had relaxed, each of r²SCAN's forms was undone and relaxed, which can miss a gain. A form one hop away wasn't, and may include one. It's the end of a hop that was recorded, and others may end lower. In, Ga and Zn count as bonded to O, F or N within 2.65, 2.35 and 2.5 Å, and to Cl within 0.35 more. Two anions are bonded within 2.1 Å, or 2.3 with Cl. A metal's count of O leaves out an added O₂. Its bond to O is broken or made if it passes that length by 0.15 Å on both sides. Coordinates are in Å from the middle of the defect's anions, or from the O that has most of a lone hole, as are a form's distances to the chosen site and to other forms. The film's change leaves out any atom that is added or taken out, with its bonds.", "film's_making": "The film is modelled by 7 cubic, periodic and stoichiometric cells of 174 atoms, with no surface and no hydrogen of their own. A learned potential cooled each from a melt, at 30 K/ps from 1,900 to 700 K, at no pressure. Most compositions were cooled more slowly, but those like this one then tend to crystallise. 1 more of this film's cells was dropped for beginning to crystallise. r²SCAN relaxed the cells to zero pressure, though a cube keeps a shear stress of about 1 GPa, and aged them: it put a vacancy (neutral, and +2) or a proton at each O, or a hydride beside each metal atom, relaxed, undid that and relaxed again, and kept any form that was over 0.04 eV lower with no O–O or metal–metal bond. A wider search can still find lower ones. A sputtered or ALD film isn't made so, and its structure may differ.", "known_errors": "At 30 sites of ten such defects in three compositions, r²SCAN's search was repeated with up to twice the starts and other random shakes. Of their 55 forms, 51 kept their energy within 0.05 eV. The other four differed by 0.3 to 0.5 eV (20 to 35% of r²SCAN's mean gap), two each way, so a search can miss a lower form. In cells four times as large, relaxed again in r²SCAN at the lower cutoff and with no new search, 55 formation energies moved by 0.13 eV, and 39 levels by 0.12 (root mean squares; both about 9% of that gap). Those of charged added O, of two holes and of two trapped electrons moved by up to 0.5. At the same structures, 16 r²SCAN levels differed in VASP by 0.04 eV, and 47 formation energies by 0.08 (root mean squares; 3 and 6% of that gap). From each method's conduction edge, 27 two-electron levels of added O, and of N, F or Cl in an O's place, lay on average 0.60 eV higher in r²SCAN than in the RPA with G₀W₀'s edge, and 0.42 higher in HSE06 (20 and 14% of G₀W₀'s gap). DD-PBE0's and HISS's differed from the RPA's by 2 and 4% of it (root mean squares).", "lab_check": "No energy or level of this defect in an amorphous film was compared with a measurement, so those and their trends with composition are unchecked. In crystals, the enthalpies of making Zn₃N₂, GaN and InN from their metals' oxides and N₂, with O₂ given off, were compared with measured ones, at 298 K and with r²SCAN's harmonic modes. HSE06's were 8% too low (0.39 eV for each N; a root mean square), which misses our bar of 0.2 eV, DD-PBE0's 8%, r²SCAN's 6% and HISS's 3%. HSE06's changes between metals were off by 22% of the measured changes, within our bar of 50%. In crystalline ZnO, the (0/−1) level's depth under the conduction edge was compared with a measured optical threshold. HSE06's was 45% too shallow (0.95 eV), which misses our bar of 0.3 eV, r²SCAN's 72%, DD-PBE0's 30% and HISS's 27%, though a threshold can overstate a level's depth. There HSE06 puts most of the neutral form's hole on N, as is observed. The level's change between oxides is unchecked. HSE06's gap of amorphous InGaZnO₄ is 21% under measured ones, and DD-PBE0's and HISS's are 8 to 9% over.", "cell": {"atoms": "In60 Zn12 O102", "side_Å": 13.3, "film's_density_g/cm³": 6.63}, "site": "cell 1, site 151 (In4Zn), an O that was chosen at random, apart from its cell's others", "that_O_in_the_perfect_film": {"its_metals_(and_how_many_O_each_has)": "Zn at 2.04 Å (5 O), In at 2.27 Å (6 O), In at 2.32 Å (6 O), In at 2.43 Å (6 O), In at 2.53 Å (6 O)", "Bader_charge_e": -1.31, "electron's_potential_energy_over_the_mean_at_O_eV": 0.16, "atoms_within_3.5_Å_of_it_xyz": "O 0.00 0.00 0.00; Zn 0.26 -1.99 -0.40; In 0.71 0.63 -2.07; In 1.27 -0.06 1.94; In -2.35 -0.53 -0.31; In -0.66 2.40 0.44; O 1.24 2.09 1.33; O -1.62 0.02 -2.27; O 0.75 -2.16 1.78; O 0.82 -1.51 -2.44; O -0.18 2.56 -1.64; O -2.60 1.65 -0.22; O -1.62 -2.63 -0.91; O -0.46 -0.13 3.23; O 3.13 0.13 0.92; Zn 2.84 1.86 0.12; O -2.59 -1.67 1.48"}, "cell's_gap_eV": {"r²SCAN": 0.87, "HSE06": 1.89, "DD-PBE0": 2.52, "HISS": 2.82, "HSE06, relaxed": 1.94}, "calculated_static_permittivity_in_the_correction": 15.4, "charges": [{"charge": "+1", "starting_structures": "33", "it_is": "N bonded to an O", "bonds": ["O–N at 1.613 Å"], "its_anions": [{"atom": "O", "its_metals_(and_how_many_O_each_has)": "Zn at 2.06 Å (4 O), In at 2.30 Å (5 O), In at 2.44 Å (6 O), In at 2.61 Å (5 O)", "Bader_charge_e": -0.92}, {"atom": "N", "its_metals_(and_how_many_O_each_has)": "Zn at 1.97 Å (3 O), In at 2.21 Å (5 O), In at 2.43 Å (5 O)", "Bader_charge_e": -0.93}], "from_the_chosen_site_Å": 1.63, "film's_change": {"furthest_move": "In by 0.61 Å", "move_over_0.5_Å": "1 In and 1 O", "bonds_broken": "1 In–O and 1 Zn–O", "bonds_made": "2 In–O and 1 Zn–O"}, "atoms_within_3.5_Å_xyz": "O -0.51 -0.03 -0.62; N 0.51 0.03 0.62; In -1.82 -0.21 1.27; In 1.95 0.78 -0.88; Zn 1.07 -1.81 1.02; Zn 0.11 -1.36 -2.06; O -1.71 1.91 1.01; In -1.24 2.24 -1.13; O 0.86 2.66 -0.40; O 2.01 -1.31 -1.67; O -0.52 -2.92 0.28; In 0.32 2.51 1.66", "its_own_atoms'_wavenumbers_cm⁻¹": [640, 548, 427, 388, 265, 230], "formation_energy_eV": {"r²SCAN": 4.64, "HSE06": 4.71, "DD-PBE0": 5.01, "HISS": 5.31, "HSE06, relaxed": 4.75}, "of_which_the_images'_correction_in_r²SCAN_eV": 0.1, "to_add_for_a_free_energy_eV": {"against": "1 bar of N₂ and 0.2 bar of O₂", "100 °C": -0.05}}, {"charge": "0", "starting_structures": "9, of which 1 shared their charge with a band, or had no bond to hold it", "its_anions": [{"atom": "N", "its_metals_(and_how_many_O_each_has)": "Zn at 1.94 Å (3 O), In at 2.22 Å (5 O), In at 2.44 Å (4 O), In at 2.45 Å (5 O)", "Bader_charge_e": -1.21, "spin": 0.66}], "atoms_with_at_least_0.1_of_the_hole's_spin": [{"atom": "N", "its_metals_(and_how_many_O_each_has)": "Zn at 1.94 Å (3 O), In at 2.22 Å (5 O), In at 2.44 Å (4 O), In at 2.45 Å (5 O)", "Bader_charge_e": -1.21, "spin": 0.66, "is_the_defect's_own_atom": true}, {"atom": "O", "its_metals_(and_how_many_O_each_has)": "Zn at 1.94 Å (4 O), In at 2.17 Å (4 O), In at 2.21 Å (6 O), In at 2.56 Å (5 O)", "Bader_charge_e": -1.22, "spin": 0.17, "from_the_first_Å": 2.58, "is_the_defect's_own_atom": false}], "from_the_chosen_site_Å": 0.21, "film's_change": {"furthest_move": "Zn by 0.54 Å", "move_over_0.5_Å": "1 Zn and 1 O", "bonds_broken": "1 Zn–O", "bonds_made": "1 In–O and 1 Zn–O"}, "atoms_within_3.5_Å_xyz": "N 0.00 0.00 0.00; Zn 0.30 -1.92 0.01; In 0.89 0.60 -1.95; In -2.39 -0.47 -0.08; In -0.54 2.32 0.57; O -1.58 -0.08 -2.04; In 1.49 -0.07 2.29; O 1.36 2.00 1.50; O -0.08 2.52 -1.51; O -2.55 1.69 -0.09; O 0.89 -2.15 2.03; O 1.04 -1.47 -2.75; O -1.41 -2.91 -0.78; O -2.46 -1.75 1.61; O 3.24 0.06 1.10; O -0.30 -0.17 3.44; Zn 2.96 1.80 0.29", "formation_energy_eV": {"r²SCAN": 4.46, "HSE06": 4.54, "DD-PBE0": 4.55, "HISS": 4.66, "HSE06, relaxed": 4.54}}, {"charge": "−1", "starting_structures": "24", "it_is": "a nitride ion", "its_anions": [{"atom": "N", "its_metals_(and_how_many_O_each_has)": "Zn at 1.93 Å (3 O), In at 2.24 Å (5 O), In at 2.34 Å (5 O), In at 2.36 Å (5 O), In at 2.39 Å (5 O)", "Bader_charge_e": -1.54}], "from_the_chosen_site_Å": 0.04, "film's_change": {"furthest_move": "Zn by 0.56 Å", "move_over_0.5_Å": "1 Zn and 1 O", "bonds_broken": "1 Zn–O", "bonds_made": "1 In–O and 1 Zn–O"}, "atoms_within_3.5_Å_xyz": "N 0.00 0.00 0.00; Zn 0.28 -1.91 -0.11; In 0.72 0.55 -2.05; In 1.26 -0.04 1.97; In -2.28 -0.52 -0.30; In -0.62 2.27 0.42; O 1.30 2.13 1.35; O -1.72 -0.06 -2.32; O -0.21 2.52 -1.67; O 0.77 -2.22 1.93; O -2.64 1.65 -0.26; O -0.46 -0.16 3.28; O 3.19 0.12 0.99; O -1.52 -2.88 -0.94; Zn 2.86 1.81 0.13; O 0.92 -1.50 -2.92; O -2.57 -1.73 1.44", "its_own_atoms'_wavenumbers_cm⁻¹": [565, 466, 379], "highest_filled_Kohn–Sham_level,_where_it's_over_the_valence_edge_and_lies_at_the_defect,_from_the_conduction_edge_eV": {"r²SCAN": -0.49, "HSE06": -1.3, "DD-PBE0": -1.93, "HISS": -2.06, "HSE06, relaxed": -1.39}, "formation_energy_eV": {"r²SCAN": 4.3, "HSE06": 4.11, "DD-PBE0": 3.84, "HISS": 3.94, "HSE06, relaxed": 4.05}, "of_which_the_images'_correction_in_r²SCAN_eV": 0.08, "to_add_for_a_free_energy_eV": {"against": "1 bar of N₂ and 0.2 bar of O₂", "100 °C": -0.04}}], "between_the_charges'_forms_in_r²SCAN_Å": {"+1 and 0": 1.4, "+1 and −1": 1.6, "0 and −1": 0.2}, "levels_from_the_conduction_edge_eV": {"(+1/−1)": {"r²SCAN": -0.17, "HSE06": -0.3, "DD-PBE0": -0.59, "HISS": -0.69, "HSE06, relaxed": -0.35}, "(+1/0)": {"r²SCAN": -0.18, "HSE06": -0.18, "DD-PBE0": -0.46, "HISS": -0.65, "HSE06, relaxed": -0.21}, "(0/−1)": {"r²SCAN": -0.16, "HSE06": -0.43, "DD-PBE0": -0.71, "HISS": -0.72, "HSE06, relaxed": -0.48}}, "those_levels_over_the_valence_edge_eV": {"(+1/−1)": {"r²SCAN": 0.7, "HSE06": 1.58, "DD-PBE0": 1.94, "HISS": 2.13, "HSE06, relaxed": 1.59}, "(+1/0)": {"r²SCAN": 0.69, "HSE06": 1.71, "DD-PBE0": 2.06, "HISS": 2.17, "HSE06, relaxed": 1.73}, "(0/−1)": {"r²SCAN": 0.71, "HSE06": 1.46, "DD-PBE0": 1.81, "HISS": 2.1, "HSE06, relaxed": 1.46}}, "correlation_energy_U,_the_second_electron's_level_less_the_first's_eV": {"r²SCAN": 0.03, "HSE06": -0.26, "DD-PBE0": -0.25, "HISS": -0.07, "HSE06, relaxed": -0.27}, "stablest_of_these_charges_at_the_conduction_edge,_before_any_hop": {"r²SCAN": "−1", "HSE06": "−1", "DD-PBE0": "−1", "HISS": "−1", "HSE06, relaxed": "−1"}, "those_methods_agree_on_it": true, "formation_energy_of_this_site's_bare_vacancy,_before_any_settling_elsewhere,_by_charge_eV": {"+2": {"r²SCAN": 2.32, "HSE06": 2.35, "DD-PBE0": 2.93, "HISS": 3.36, "HSE06, relaxed": 2.43}}, "energy_of_filling_it_from_½N₂,_with_electrons_at_the_conduction_edge_eV": {"from charge +2 to −1": {"r²SCAN": 1.99, "HSE06": 1.76, "DD-PBE0": 0.91, "HISS": 0.58, "HSE06, relaxed": 1.63}}, "note_on_the_runs": "A run of rough relaxations has up to four, with the time of all and the steps of the longest.", "run_times": ["rough r²SCAN relaxations of a search, in our DFT code, 28 runs (174 atoms): 95 to 1,285 s each on 4 vCPUs (AMD EPYC, Intel Xeon).", "relaxations with a learned potential, and not DFT, 2 runs (174 atoms): 7 s each on one shared H100.", "r²SCAN relaxation and single point, in our DFT code, 6 runs (174 atoms): 215 to 564 s each on 8 vCPUs (AMD EPYC, Intel Xeon).", "single points in HSE06, DD-PBE0, HISS, with the search for lower states, in our DFT code, 2 runs (174 atoms): 49 to 88 s each on one H100.", "HSE06 relaxation and single point, in our DFT code, 2 runs (174 atoms): 28 to 32 s each on one H100.", "r²SCAN force constants by finite differences, in our DFT code, 3 runs (174 atoms): 276 to 536 s each on 8 vCPUs (AMD EPYC, Intel Xeon).", "single points in HSE06, DD-PBE0, HISS, with the search for lower states, in our DFT code (174 atoms): 3,475 s on 16 vCPUs (AMD EPYC).", "HSE06 relaxation and single point, in our DFT code (174 atoms): 2,077 s on 16 vCPUs (AMD EPYC).", "the molecule N₂ in each method, with its modes, in our DFT code (2 atoms): 167 s on 8 vCPUs (AMD EPYC).", "the molecule O₂ in each method, in our DFT code (2 atoms): 76 s on one H200.", "rough r²SCAN relaxations of a search, in our DFT code (174 atoms): 17 s on one H200.", "r²SCAN relaxation and single point, in our DFT code (174 atoms): 19 s on one H200.", "single points in HSE06, DD-PBE0, HISS, with the search for lower states, in our DFT code (174 atoms): 64 s on one H200.", "HSE06 relaxation and single point, in our DFT code (174 atoms): 21 s on one H200.", "single points in r²SCAN, HSE06, DD-PBE0, HISS, with the search for lower states, in our DFT code (174 atoms): 143 s on one H200.", "single points in HSE06, with the search for lower states, in our DFT code (174 atoms): 45 s on one H200."]}